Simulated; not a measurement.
{"series": "Planar faults in wurtzite GaN", "what_changes": "the fault or slip", "about": "These values are gathered from the members' own records, and the series may have further members that aren't given here. A pair of members is compared in the methods that have both. The methods disagree on it if two put it in opposite orders, each by more than any stated margin, and it's otherwise too close to tell if one is within that margin. Signs are counted likewise. A percentage is null where the mean size is within the margin. Agreement between methods doesn't show that they're right.", "quantities": [{"quantity": "the fault's energy, in mJ/m²", "methods_and_checks": [{"for": ["I1 stacking fault on (0 0 0 1)", "I2 stacking fault on (0 0 0 1)", "I3 (T2) stacking fault on (0 0 0 1)", "extrinsic stacking fault on (0 0 0 1)", "inclusion of four cubically stacked layers on (0 0 0 1)"], "about": "r²SCAN relaxed a member in the DFT code, with plane waves and PAW, and any other functional is a single point on that structure, scaled to its own volume but for HSE06 and TASK. Against measured intrinsic, I2 and single Shockley faults in 20 semiconductors, the median error was 10% (6 mJ/m²) in r²SCAN, 11% in HSE06, 18% in PBEsol and 29% in LDA. r²SCAN missed by a factor of 1.7 to 4.6 in ZnO, where it was low, and in GaN, InN, BeO, ZnS and ZnSe, where it was high. Other stackings' energies weren't checked."}, {"for": ["inversion domain boundary of Holt's type on (1 0 -1 0)", "inversion domain boundary of the type IDB* on (1 0 -1 0)", "inversion domain boundary of the type IDB* on (1 1 -2 0)", "prismatic stacking fault on (1 1 -2 0), with a shift of 1/2[1 -1 0 1]"], "about": "r²SCAN relaxed a member in the DFT code, with plane waves and PAW, and any other functional is a single point on that structure, scaled to its own volume but for HSE06 and TASK. Boundaries of this sort haven't been checked against measurements."}], "members": [{"member": "I1 stacking fault on (0 0 0 1)", "r2SCAN": 25.1, "HSE06": 34.5, "PBEsol": 20.4, "LDA": 18.8}, {"member": "I2 stacking fault on (0 0 0 1)", "r2SCAN": 52.3, "HSE06": 70.9, "PBEsol": 43.2, "LDA": 40.3}, {"member": "I3 (T2) stacking fault on (0 0 0 1)", "r2SCAN": 50.0, "HSE06": 68.7, "PBEsol": 40.7, "LDA": 37.5}, {"member": "extrinsic stacking fault on (0 0 0 1)", "r2SCAN": 79.5, "HSE06": 107.0, "PBEsol": 66.1, "LDA": 62.0}, {"member": "inclusion of four cubically stacked layers on (0 0 0 1)", "r2SCAN": 107.0, "HSE06": 144.0, "PBEsol": 88.9, "LDA": 83.6}, {"member": "inversion domain boundary of Holt's type on (1 0 -1 0)", "r2SCAN": 3630.0, "HSE06": 3619.0, "PBEsol": 3234.0, "LDA": 3341.0}, {"member": "inversion domain boundary of the type IDB* on (1 0 -1 0)", "r2SCAN": 323.0, "HSE06": 308.0, "PBEsol": 321.0, "LDA": 351.0}, {"member": "inversion domain boundary of the type IDB* on (1 1 -2 0)", "r2SCAN": 375.0, "HSE06": 359.0, "PBEsol": 373.0, "LDA": 408.0}, {"member": "prismatic stacking fault on (1 1 -2 0), with a shift of 1/2[1 -1 0 1]", "r2SCAN": 1021.0, "HSE06": 998.0, "PBEsol": 964.0, "LDA": 1036.0}], "agreement": {"margin": 2.0, "all methods": {"on_each_member's_sign": {"agree": 9, "disagree": 0}, "on_each_pair's_order": {"agree": 36, "disagree": 0}}, "HSE06 against r2SCAN": {"on_each_member's_sign": {"agree": 9, "disagree": 0}, "on_each_pair's_order": {"agree": 36, "disagree": 0}, "mean_difference": 5.13, "mean_absolute_difference_as_percent_of_the_mean_size": 3.1, "mean_absolute_difference_in_changes_between_members_as_percent_of_their_mean_size": 2.6}, "PBEsol against r2SCAN": {"on_each_member's_sign": {"agree": 9, "disagree": 0}, "on_each_pair's_order": {"agree": 36, "disagree": 0}, "mean_difference": -56.8, "mean_absolute_difference_as_percent_of_the_mean_size": 9.0, "mean_absolute_difference_in_changes_between_members_as_percent_of_their_mean_size": 9.7}, "LDA against r2SCAN": {"on_each_member's_sign": {"agree": 9, "disagree": 0}, "on_each_pair's_order": {"agree": 36, "disagree": 0}, "mean_difference": -31.6, "mean_absolute_difference_as_percent_of_the_mean_size": 7.7, "mean_absolute_difference_in_changes_between_members_as_percent_of_their_mean_size": 8.3}}}, {"quantity": "the narrowing of the gap in the repeated cell, in eV", "methods_and_checks": ["Repeating the fault confines an edge that it doesn't bind, which lessens a narrowing or makes it negative. A lone fault has no such part. r²SCAN relaxed a member in the DFT code, with plane waves and PAW, and any other functional is a single point on that structure, scaled to its own volume but for HSE06 and TASK. Against 12 measured falls of an exciton's energy at stacking faults, HSE06's narrowing had a median error of 23% (0.03 eV). It was within 15% for six of seven faults in 4H-SiC and 78% too large for the (4,1) fault, and 31 to 52% too small in GaN, ZnO and GaAs. Other boundaries' levels weren't checked. Cells half as long again moved five narrowings by 0.02 eV (14%) on average, and more than doubled 3C-SiC's, which is polar."], "members": [{"member": "I1 stacking fault on (0 0 0 1)", "HSE06": 0.028, "r2SCAN": 0.026, "TASK": 0.033}, {"member": "I2 stacking fault on (0 0 0 1)", "HSE06": 0.076, "r2SCAN": 0.069, "TASK": 0.089}, {"member": "I3 (T2) stacking fault on (0 0 0 1)", "HSE06": 0.069, "r2SCAN": 0.063, "TASK": 0.08}, {"member": "extrinsic stacking fault on (0 0 0 1)", "HSE06": 0.13, "r2SCAN": 0.118, "TASK": 0.151}, {"member": "inclusion of four cubically stacked layers on (0 0 0 1)", "HSE06": 0.185, "r2SCAN": 0.168, "TASK": 0.215}, {"member": "inversion domain boundary of Holt's type on (1 0 -1 0)", "HSE06": 1.301, "r2SCAN": 1.152, "TASK": 1.286}, {"member": "inversion domain boundary of the type IDB* on (1 0 -1 0)", "HSE06": -0.001, "r2SCAN": 0.001, "TASK": 0.007}, {"member": "inversion domain boundary of the type IDB* on (1 1 -2 0)", "HSE06": -0.01, "r2SCAN": -0.007, "TASK": -0.003}, {"member": "prismatic stacking fault on (1 1 -2 0), with a shift of 1/2[1 -1 0 1]", "HSE06": 0.093, "r2SCAN": 0.097, "TASK": 0.096}], "agreement": {"margin": 0.01, "all methods": {"on_each_member's_sign": {"agree": 7, "disagree": 0, "too_close_to_tell": 2}, "on_each_pair's_order": {"agree": 33, "disagree": 0, "too_close_to_tell": 3}}, "r2SCAN against HSE06": {"on_each_member's_sign": {"agree": 7, "disagree": 0, "too_close_to_tell": 2}, "on_each_pair's_order": {"agree": 34, "disagree": 0, "too_close_to_tell": 2}, "mean_difference": -0.0204, "mean_absolute_difference_as_percent_of_the_mean_size": 10.7, "mean_absolute_difference_in_changes_between_members_as_percent_of_their_mean_size": 11.7}, "TASK against HSE06": {"on_each_member's_sign": {"agree": 7, "disagree": 0, "too_close_to_tell": 2}, "on_each_pair's_order": {"agree": 33, "disagree": 0, "too_close_to_tell": 3}, "mean_difference": 0.00922, "mean_absolute_difference_as_percent_of_the_mean_size": 6.0, "mean_absolute_difference_in_changes_between_members_as_percent_of_their_mean_size": 4.2}}}]}